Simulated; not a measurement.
{"formula": "Ni2PtTe6", "space_group": "C2/m", "property": "one free layer's structure and bands, and the energy to peel it off the crystal", "method": {"name": "r²SCAN+rVV10", "program": "dft", "known_error": "In our tests its exfoliation energies lay within the wide scatter of measurements for three crystals and 35% under the one measurement for a fourth, and of gapless layers only graphene has been compared, whose work function it put 0.3 eV too low."}, "notes": ["Energies are for each Å² that the layer has in the crystal.", "The layer's values leave out spin–orbit coupling.", "The shortest contact between the crystal's layers is Te–Te.", "The layer was relaxed with about 14 Å of vacuum between its images, keeping its symmetry, and wasn't tested for distortions or unstable vibrations. Its cell is converged to about 0.3% by its stress, with any steps made between relaxations in fixed cells.", "The space group and the ground state are the bulk crystal's, as are the sizes of the errors in the later notes, though their warnings about the method hold for the layer too."], "structure": {"free_layer": {"layer_group_in_its_standard_setting": "c2/m11", "cell": {"a": 3.84, "b": 10.177, "gamma": 100.88}, "columns": ["element", "x", "y", "height_Å"], "atoms": [["Ni", 0.6676, 0.3353, -0.011], ["Ni", 0.3324, 0.6647, 0.011], ["Pt", 0.0, 0.0, 0.0], ["Te", 0.44, 0.8799, -1.409], ["Te", 0.1149, 0.2299, -1.373], ["Te", 0.7781, 0.5561, -1.291], ["Te", 0.2219, 0.4439, 1.291], ["Te", 0.8851, 0.7702, 1.373], ["Te", 0.5601, 0.1201, 1.409]], "relaxed_in": "r²SCAN+rVV10"}, "bulk_crystal": {"cell": {"a": 12.595, "b": 3.919, "c": 8.579, "beta": 95.18}, "sites": [["Ni", "4i", 0.3303, 0, 0.6664], ["Pt", "2a", 0, 0, 0], ["Te", "4i", 0.1418, 0, 0.5222], ["Te", "4i", 0.1998, 0, 0.1428], ["Te", "4i", 0.4759, 0, 0.2067]], "relaxed_in": "r²SCAN+rVV10", "starting_structure": "a calculated one from the Alexandria database"}}, "values": {"exfoliation_energy_meV_per_Å2": 33.9, "exfoliation_energy_meV_per_atom": 150, "layer_band_gap_eV": 0.0, "layer_work_function_eV": 4.53, "layer_magnetic_order": "none", "layer_thickness_between_outermost_nuclei_Å": 2.82, "layer_strain_when_freed_percent": {"least": -2.0, "greatest": -1.8}, "layer_spacing_in_the_crystal_Å": 5.29, "shortest_contact_between_layers_Å": 3.46}, "ground_state": {"method": "r²SCAN+rVV10", "program": "dft", "energy_above_hull_meV_per_atom": 6, "magnetic_order": "none"}, "notes_on_the_results": {"notes": ["The layer's bands touch or nearly do, so in this method any gap is under 0.05 eV."]}, "run_times": {"this_property": ["r²SCAN+rVV10 single point, 15 runs (9 atoms): from 14 s (84 k-points, cell with vacuum) to 53 s (1,092 k-points) on 16 vCPUs (AMD EPYC), summing to 9.7 min.", "r²SCAN+rVV10 relaxation in a fixed cell, 4 runs (9 atoms, 84 k-points, cell with vacuum): from 20 s (4 steps) to 29 s (6 steps) on 16 vCPUs (AMD EPYC), summing to 94 s.", "r²SCAN+rVV10 single point with band energies, 2 runs (9 atoms, 90 k-points, cell with vacuum): 29 s (bands at 56 k-points) and 33 s (bands at 97 k-points) on 16 vCPUs (AMD EPYC).", "Together these used 3.3 vCPU-hours."]}}